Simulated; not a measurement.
{"formula": "BaCaAu2As2", "space_group": "P-3m1", "property": "band gap", "method": {"name": "HSE06, without phonons or spin–orbit coupling, but for the values that name the coupling", "program": "dft", "known_error": "In our tests HSE06 closed several narrow gaps, of up to 0.3 eV, and an optical one of 0.75 eV. A zero can also be false where the real crystal has a lower symmetry."}, "values": {"band_gap_eV": 0.0, "band_gap_with_spin_orbit_eV": 0.0}, "structure": {"cell": {"a": 4.491, "c": 8.504}, "sites": [["Ba", "1a", 0, 0, 0], ["Ca", "1b", 0, 0, 0.5], ["Au", "2d", "1/3", "2/3", 0.2829], ["As", "2d", "1/3", "2/3", 0.7337]], "relaxed_in": "r²SCAN", "starting_structure": "a calculated one from the Open Quantum Materials Database"}, "ground_state": {"method": "r²SCAN", "program": "dft", "energy_above_hull_meV_per_atom": 0, "band_gap_eV": 0.0, "band_gap_with_spin_orbit_eV": 0.0, "magnetic_order": "none"}, "notes_on_the_results": {"notes": ["The valence and conduction bands overlap, by at least 0.29 eV.", "When HSE06 is made self-consistent with spin–orbit coupling, any gap is still under 0.05 eV."]}, "run_times": {"this_property": ["HSE06 single point with band energies (6 atoms, 144 k-points, bands at 4 k-points): 31 s on 16 vCPUs (AMD EPYC).", "HSE06+SOC single point with band energies (6 atoms, 144 k-points, bands at 2 k-points): 3.7 min on 16 vCPUs (AMD EPYC).", "Together these used 67 vCPU-minutes."]}}